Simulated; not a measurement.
{"formula": "Cs2K2OBr2", "space_group": "I4/mmm", "property": "electric field gradients and quadrupole couplings", "method": {"name": "r²SCAN+rVV10", "program": "dft", "known_error": "In our tests on 74 crystals, 83 quadrupole couplings of various elements lay typically 10% from the measured ones, and within 25% four times in five, though small ones can be far off."}, "notes": ["The gradients are for atoms at rest. Vzz is the tensor's principal value of largest size. A coupling is the size of eQVzz/h, for the isotope's tabulated quadrupole moment Q (Stone, IAEA, INDC(NDS)-0833, 2021).", "The remaining notes are on the crystal's structure and ground state.", "The gap in r²SCAN+rVV10 is typically 20 to 30% too narrow, by our tests."], "values": {"sites": {"Cs": {"Vzz_1e21_V_per_m2": -12.0, "asymmetry": 0.0, "isotope": "133Cs", "quadrupole_coupling_size_MHz": 0.996, "highest_NQR_line_MHz": 0.213}, "K": {"Vzz_1e21_V_per_m2": -8.19, "asymmetry": 0.2, "isotope": "39K", "quadrupole_coupling_size_MHz": 11.9, "highest_NQR_line_MHz": 6.01}, "O": {"Vzz_1e21_V_per_m2": -0.95, "asymmetry": 0.0, "isotope": "17O", "quadrupole_coupling_size_MHz": 0.586, "highest_NQR_line_MHz": 0.176}, "Br": {"Vzz_1e21_V_per_m2": -1.29, "asymmetry": 0.0, "Vzz_axis": "along c (towards a neighbouring Cs)", "isotope": "79Br", "quadrupole_coupling_size_MHz": 9.6, "highest_NQR_line_MHz": 4.8}}}, "structure": {"cell": {"a": 5.234, "c": 17.642}, "sites": [["Cs", "4e", 0, 0, 0.1557], ["K", "4c", 0, 0.5, 0], ["O", "2a", 0, 0, 0], ["Br", "4e", 0, 0, 0.3713]], "relaxed_in": "r²SCAN+rVV10", "starting_structure": "a calculated one, made by putting other elements into a structure from the Materials Project or the Crystallography Open Database and relaxing it with the learned potential PET-OMat"}, "ground_state": {"method": "r²SCAN+rVV10", "program": "dft", "energy_above_hull_meV_per_atom": 0, "magnetic_order": "none"}, "notes_on_the_results": {"notes": ["By Löwdin's projections, Br's p orbital along the axis of Vzz holds 1.87 electrons, and the two across it 1.83 each on average. These counts move charge from anions to cations, so they compare only between sites with like neighbours, and to about 0.03 electron. In our tests an imbalance of under 0.2 electron followed the gradient poorly."]}, "run_times": {"this_property": ["r²SCAN+rVV10 single point with electric field gradients (7 atoms, 147 k-points): 9 s on 4 vCPUs (AMD EPYC).", "r²SCAN+rVV10 single point (7 atoms, 147 k-points): 10 s on 4 vCPUs (AMD EPYC).", "Together these used 76 vCPU-seconds."]}}